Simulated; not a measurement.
{"formula": "CdGeAs2", "space_group": "I-42d", "property": "band gap", "method": {"name": "HSE06, without phonons or spin–orbit coupling, but for the values that name the coupling", "program": "dft"}, "notes": ["The change that spin–orbit coupling makes to the gap is from HSE06 made self-consistent with it.", "In our tests on 16 gaps under 4 eV, HSE06 with the coupling was 0.2 eV narrower than measured on average, and it can be 1 eV narrower in an ionic crystal."], "values": {"band_gap_eV": 0.52, "gap_type": "direct", "valence_top_at": "Γ", "conduction_bottom_at": "Γ", "least_direct_gap_eV": 0.52, "band_gap_with_spin_orbit_eV": 0.46, "least_direct_gap_with_spin_orbit_eV": 0.46}, "measured": ["The measured band gap is 0.56 eV, at room temperature, by infrared transmission, on a single crystal, taken here to be of the form with space group I-42d (Huang et al., Journal of Crystal Growth, 2016).", "A measured gap includes the effects of vibrations and of spin–orbit coupling, which usually narrow it, and an optical one is lower again by the exciton's binding. Where the gap is indirect, a value that isn't said to be direct or indirect may be the lowest direct gap.", "Measured: band gap 0.57 eV.", "Measured: band gap 0.53 eV.", "Measured: band gap 0.55 eV (chalcopyrite)."], "structure": {"cell": {"a": 5.956, "c": 11.243}, "sites": [["Cd", "4a", 0, 0, 0], ["Ge", "4b", 0, 0, 0.5], ["As", "8d", 0.2784, 0.25, 0.125]], "relaxed_in": "r²SCAN+rVV10", "starting_structure": "a calculated one from the Materials Project"}, "ground_state": {"method": "r²SCAN+rVV10", "program": "dft", "energy_above_hull_meV_per_atom": 0, "band_gap_eV": 0.16, "magnetic_order": "none"}, "notes_on_the_results": {"on_the_method": {"known_error": "In our tests on 27 semiconductors to which it gave under 1 eV, HSE06 missed the measured gap by 0.2 eV on average."}}, "run_times": {"this_property": ["HSE06 single point (8 atoms, 75 k-points): 37 s on 16 vCPUs (AMD EPYC).", "HSE06 single point with band energies (8 atoms, 75 k-points, bands at 3 k-points): 52 s on 16 vCPUs (AMD EPYC).", "r²SCAN+SOC single point with band energies (8 atoms, 75 k-points, with a search for the band edges): 40 s on 16 vCPUs (AMD EPYC).", "HSE06+SOC single point (8 atoms, 75 k-points): 4.3 min on 16 vCPUs (Intel Xeon).", "HSE06+SOC single point with band energies (8 atoms, 75 k-points, bands at 3 k-points): 4.0 min on 32 vCPUs (Intel Xeon).", "r²SCAN single point, 2 runs (8 atoms): 9 s (75 k-points) and 12 s (200 k-points) on 4 vCPUs (AMD EPYC).", "r²SCAN single point with band energies, 3 runs (8 atoms, 147 k-points): from 10 s (bands at 3 k-points) to 40 s (bands at 70 k-points) on 4 vCPUs, summing to 61 s.", "Together these used 3.9 vCPU-hours."]}}